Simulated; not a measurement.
{"step": "Mo((CH3)3CNH)N* + H* → MoN* + (CH3)3CNH2*", "face": "β-Mo₂N(001)", "about": "Part of a network of reactions for the thermal atomic layer deposition of Mo2N on itself. The slab was cut from the crystal at rev-vdW-DF2's lattice (a = 4.244, c = 7.987 Å), and is 10.3 Å thick, with its lowest 67% of atoms held and Mo and N outermost. In rev-vdW-DF2 it had the lowest surface energy of 12 endings with the film's own formula, of 8 low-index faces that aren't polar, each in its smallest cell. In rev-vdW-DF2's tests of this slab with Cl, CO and an adatom, a finer k-mesh than the energies' moved an energy of adsorption by up to 0.03 eV (1.3%), a wider cell (where the site was the same) by 0.01 eV (0.4%), and more held layers by 0.01 eV (0.6%), where the percentages are of those energies' mean size. In rev-vdW-DF2 3.5% of the bulk crystal's phonon modes are imaginary, down to 125i cm⁻¹, so it may distort, though this slab didn't. By that functional's static energies this ending would take up more N wherever the film is stable, so a lone fragment here binds to a face that would probably be partly covered. Vibrations are taken on a rigid slab, so by the reduced mass the stretch of a bond to one of its N, other than H's, can be a quarter or more too low. The film is taken to be this form of the crystal, though it may grow in another, or be amorphous.", "method": "Plane-wave PAW DFT in our DFT code. rev-vdW-DF2 made the structures and vibrations, from starts that learned potentials proposed, and r²SCAN+rVV10, optB88-vdW and RPBE are single points on those structures. optB88-vdW is close kin to rev-vdW-DF2, so their agreement shows little, and RPBE has no dispersion, so it binds large fragments too weakly. A star marks what is adsorbed. Each fragment is alone in its cell on a clean face, where a film that grows is crowded and rough. Energies are electronic, with no zero-point energy unless they say so. The slab is Mo72N36, with its lowest 72 atoms held, in a cell of 1.08 nm² by 30 Å, with a dipole correction. Its k-mesh is 2×2 shifted for structures and 3×3 shifted for energies, which are extrapolated from a Gaussian smearing of 0.2 eV. Each energy had a search for lower electronic states. rev-vdW-DF2's also tested for a magnet, and the other methods have spin only where it found one. Wavenumbers are with the slab held still, so by the reduced mass the stretch of a bond to one of its atoms is too low, by up to about half where that atom is much the lighter. Reactants and products are each at their lowest found, and apart, from runs that aren't among those timed here. Atoms count as bonded within 1.22 times the sum of their covalent radii plus 0.1 Å, and hollows of different stacking aren't told apart.", "search": "The learned potential PET-MAD began 36 scans and 80 guesses with the bonds half made, and refined the lowest. Another learned potential climbed from 32 copies of the lowest tops. DFT tried 2 of the lowest paths, and a lower one may exist. Moves between sites and conformers are taken to be faster than the step. One calculator jumped between all these structures, which is the likely cause of any warning on its trajectory's energy.", "known_errors": ["Against 15 barriers of small molecules on Ru, Rh, Ir and NiAl, derived from measurements (three are those of functionals that match molecular beams, one of them RPBE), the mean absolute error was 0.41 eV (46% of the mean size) in rev-vdW-DF2, 0.50 (55%) in r²SCAN+rVV10, 0.35 (39%) in optB88-vdW and 0.16 (18%) in RPBE. On average rev-vdW-DF2 put the 7 from the gas 0.56 eV (77%) too low, the 5 splittings on the surface 0.29 eV (31%) too low and the 3 recombinations 0.28 eV (22%) too high. In rev-vdW-DF2, 29 differences between them of over 0.2 eV (0.87 on average) were 58% off, and 86% had the right sign. So rev-vdW-DF2 missed our pass mark (0.2 eV and 25%, with differences under 50% off and 85% right in sign). RPBE met it. Trends between faces are barely tested. No measured case had a halogen, a precursor or a large ligand, or was on Mo or a silicide.", "In all 26 whole reactions that were checked against tabulated enthalpies (of metal halides, carbonyls and RuO₄), all four methods put the way from the gaseous precursor to the film too far uphill, by a mean 1.6 to 1.9 eV a molecule (47% to 57% of the mean size). Their spread doesn't show this error, and how it's shared among the steps is unknown.", "A random 162 steps were searched again on PET-MAD alone, about three times as hard and from another seed. In rev-vdW-DF2 its top was over 0.1 eV lower (about 14% of a typical barrier) in 24, and that much higher in 11. Only 10 of the lower ones were converged saddles that lead to the products, and those were at most 0.5 eV lower.", "As a test of the program alone, VASP made r²SCAN+rVV10 single points on the same structures for 1099 steps of smaller fragments without spin. Its barriers differed from our DFT code's by a mean 0.004 eV (0.6% of their mean size), and by at most 0.03."], "outcome": "The top is a saddle that was converged on DFT's forces, with a negative curvature along its mode. DFT relaxations from its two sides gave the structures before and after it. Those could stop at 0.05 eV/Å, so either may be a shelf and no true minimum. It's the highest point of a path of several stages, not all of which DFT followed.", "top_above_the_reactants_eV": {"rev-vdW-DF2": 1.93, "r²SCAN+rVV10": 2.1, "optB88-vdW": 1.91, "RPBE": 1.87, "range": "0.23 eV, 12% of their mean size (0.19 eV without RPBE)"}, "reaction_energy_eV": {"rev-vdW-DF2": 0.85, "r²SCAN+rVV10": 0.96, "optB88-vdW": 0.78, "RPBE": 0.78, "range": "0.18 eV, 21% of their mean size (0.18 eV without RPBE)", "signs": "agree"}, "rates": {"about": "By transition-state theory, at kT/h over the highest in free energy of the top and the two sides, with no tunnelling, diffusion or count of equivalent paths. Where two fragments meet, a constant is per site, and is to be multiplied by both coverages. The adsorbate's atoms vibrate harmonically on a rigid slab, with imaginary modes and those under 50 cm⁻¹ raised to that, which understates the entropy of what is loosely bound.", "°C": [200, 300, 400], "forward": {"rev-vdW-DF2_zero_point_change_to_the_top_eV": 0.03, "rev-vdW-DF2_prefactor_over_the_top_at_300_°C_per_s": "1.1e+13", "log10_rate_constant_per_s": {"rev-vdW-DF2": [-7.9, -4.2, -1.6], "r²SCAN+rVV10": [-9.7, -5.7, -2.9], "optB88-vdW": [-7.7, -4.1, -1.5], "RPBE": [-7.2, -3.7, -1.2], "range": [2.5, 2.0, 1.7], "range_without_RPBE": [2.0, 1.6, 1.4]}}, "backward": {"rev-vdW-DF2_zero_point_change_to_the_top_eV": -0.18, "rev-vdW-DF2_prefactor_over_the_top_at_300_°C_per_s": "4.5e+12", "log10_rate_constant_per_s": {"rev-vdW-DF2": [3.0, 4.7, 6.0], "r²SCAN+rVV10": [2.4, 4.2, 5.5], "optB88-vdW": [2.4, 4.3, 5.6], "RPBE": [2.9, 4.7, 5.9], "range": [0.6, 0.5, 0.5], "range_without_RPBE": [0.6, 0.5, 0.5]}}}, "in_rev-vdW-DF2": {"apart": {"Mo((CH3)3CNH)N*": "Mo to 4 Mo; N to 1 Mo (×2)", "H*": "H to 4 Mo", "MoN*": "Mo to 4 Mo; N to 2 Mo", "(CH3)3CNH2*": "N to 1 Mo"}, "along_the_path": {"before": {"eV_against_the_top_on_the_structures_mesh": -1.45, "parting_Mo1–N15_Å": 2.1, "forming_N15–H18_Å": 3.07, "bonded": "Mo to 4 Mo; N to 1 Mo (×2); H to 5 Mo"}, "top": {"eV_against_the_top_on_the_structures_mesh": 0.0, "parting_Mo1–N15_Å": 2.21, "forming_N15–H18_Å": 1.39, "bonded": "Mo to 4 Mo; N to 1 Mo (×2); H to 1 Mo"}, "after": {"eV_against_the_top_on_the_structures_mesh": -1.07, "parting_Mo1–N15_Å": 2.26, "forming_N15–H18_Å": 1.03, "bonded": "Mo to 4 Mo; N to 1 Mo"}}, "at_the_top": {"bonds_to_the_slab_Å": {"Mo1–Mo(s)": [2.68, 2.69, 2.79, 2.95], "N15–Mo(s)": [2.38], "N17–Mo(s)": [2.04], "H18–Mo(s)": [1.89]}, "own_bonds_Å": {"C2–C6": 1.53, "C6–C7": 1.53, "C6–C11": 1.53, "Mo1–N15": 2.21, "C6–N15": 1.51, "Mo1–N17": 1.74}, "bader_charge_e": -0.49, "bader_charges_e": {"Mo1": 0.81, "C2": 0.01, "C6": 0.31, "C7": 0.01, "C11": 0.01, "N15": -1.03, "N17": -0.98}, "work_function_eV": {"clean": 4.15, "with_it": 3.55}, "d_band_centre_of_the_bonded_atoms_when_clean_eV": -0.3, "largest_move_of_a_slab_atom_Å": 0.15, "wavenumbers_cm-1": "1220i 52 67 73 106 122 153 180 188 234 239 254 286 297 358 368 428 451 486 530 644 735 848 859 901 910 934 989 1016 1083 1161 1167 1210 1294 1331 1346 1370 1412 1418 1424 1437 1446 1454 1472 2840 2921 2926 2982 2984 2996 3001 3009 3027 3234", "structure_Å": "Mo1 0.00 0.00 1.59; C2 1.26 -1.26 4.50; H3 1.33 -1.89 5.40; H4 1.73 -0.29 4.73; H5 0.19 -1.10 4.28; C6 1.96 -1.94 3.32; C7 3.43 -2.21 3.66; H8 3.96 -1.27 3.92; H9 3.51 -2.89 4.52; H10 3.95 -2.67 2.80; C11 1.25 -3.24 2.96; H12 1.23 -3.91 3.83; H13 0.22 -3.05 2.63; H14 1.80 -3.77 2.15; N15 1.90 -0.99 2.14; H16 2.59 -0.24 2.29; N17 -1.32 -1.12 1.77; H18 2.71 -1.67 1.24; Mo(s) 1.51 1.70 -0.29; Mo(s) -1.48 -1.27 -0.25; Mo(s) 1.54 -1.27 -0.19; Mo(s) -1.34 1.67 -0.20"}}, "run_times": ["a search for a fragment's poses with the learned potential PET-MAD (125 atoms): 851 s on 16 vCPUs (AMD EPYC).", "a search for a step's saddles with the learned potential PET-MAD (126 atoms): 4,933 s on 16 vCPUs (AMD EPYC).", "rev-vdW-DF2 search for a saddle and its ends in our DFT code, with the learned potential PET-MAD choosing the steps (126 atoms): 2,084 s on 16 vCPUs (Intel Xeon).", "rev-vdW-DF2 relaxation of a slab in our DFT code (108 atoms): 56 s on 16 vCPUs (AMD EPYC).", "rev-vdW-DF2 single point on a slab in our DFT code, with a search for lower electronic states, 3 runs (108 to 126 atoms): 44 to 733 s each on 16 vCPUs (AMD EPYC, Intel Xeon).", "r²SCAN+rVV10 single point on a slab in our DFT code, with a search for lower electronic states, 2 runs (108 to 126 atoms): 206 to 308 s each on 16 vCPUs (AMD EPYC).", "optB88-vdW single point on a slab in our DFT code, with a search for lower electronic states, 2 runs (108 to 126 atoms): 107 to 172 s each on 16 vCPUs (AMD EPYC, Intel Xeon).", "RPBE single point on a slab in our DFT code, with a search for lower electronic states, 2 runs (108 to 126 atoms): 61 to 184 s each on 16 vCPUs (AMD EPYC, Intel Xeon).", "searches for saddles and their ends with a learned potential, and not DFT (126 atoms): 25 s on one shared H100.", "rev-vdW-DF2 force constants of an adsorbate by finite differences in our DFT code, 3 runs (126 atoms): 771 to 1,770 s each on 16 vCPUs (AMD EPYC, Intel Xeon)."]}